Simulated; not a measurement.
{"formula": "Cu2OF2", "space_group": "Fddd", "property": "effective masses", "method": {"name": "r²SCAN without spin–orbit coupling or phonons, as the bare bands' conductivity masses, averaged over each edge's carriers at 300 K", "program": "Our DFT code and BoltzTraP2 26.3.1"}, "notes": ["A carrier's mass is the harmonic mean over directions.", "The distance to the next band is the least at one k-point, among the states within 0.1 eV of the edge.", "The moments are held in their order, which a real crystal may have lost at 300 K. Another order, even of nearly the same energy, can halve or double a heavy mass.", "The remaining notes are on the crystal's structure and ground state.", "r²SCAN can choose the wrong magnetic order, or give one to a crystal that really has none."], "caution": "Some of these results are doubtful; see the notes after them.", "values": {"electron_mass_mₑ": 14, "electron_masses_by_direction_mₑ": {"along a": 6.9, "along b": 27, "along c": 34}, "electron_density_of_states_mass_mₑ": 12, "effective_density_of_conduction_states_at_300_K_per_cm3": 9.8e+20, "distance_to_the_next_conduction_band_of_its_spin_eV": 0.06, "hole_mass_mₑ": 3.5, "hole_masses_by_direction_mₑ": {"along c": 2.5, "along b": 2.7, "along a": 11}, "hole_density_of_states_mass_mₑ": 5.9, "effective_density_of_valence_states_at_300_K_per_cm3": 3.6e+20, "distance_to_the_next_valence_band_of_its_spin_eV": 0.0}, "structure": {"origin_choice": 2, "cell": {"a": 6.073, "b": 9.506, "c": 10.117}, "sites": [["Cu", "16c", 0, 0, 0], ["O", "8a", 0.125, 0.125, 0.125], ["F", "16g", 0.125, 0.125, 0.3802]], "relaxed_in": "r²SCAN", "starting_structure": "a calculated one from the Materials Project"}, "ground_state": {"method": "r²SCAN", "program": "our DFT code", "energy_above_hull_meV_per_atom": 70, "magnetic_order": "antiferromagnetic"}, "repeats": [{"of": "a calculation of effective masses", "report": ["Carrier masses, on the structure that our DFT code relaxed, by BoltzTraP2 on VASP's bands in r²SCAN without spin–orbit coupling, whose gap is 1.43 eV. They are averaged over the carriers in all of a band edge's valleys at 300 K, with one relaxation time.", "Electrons: 6.83 mₑ along a, 27.2 along b and 34.8 along c, with a harmonic mean of 14.1. Their density-of-states mass, with all bands and valleys, is 11.5 mₑ. At the edge's own wavevector, the next band of its spin lies 0.26 eV higher. Among the states within 0.1 eV of the edge, that vertical distance falls to about 0.06 eV.", "Holes: 2.49 mₑ along c, 2.70 along b and 10.9 along a, with a harmonic mean of 3.47. Their density-of-states mass, with all bands and valleys, is 5.86 mₑ. At the edge's own wavevector, the next band of its spin lies 0.01 eV lower. Among the states within 0.1 eV of the edge, that vertical distance falls to zero.", "The magnetic cell is twice as large as the crystal's primitive cell. That folds the bands, so the next band can be the same one, brought from another wavevector.", "Each run chooses its own uniform k-mesh, which here has 180 points, so part of any difference from another run may be the mesh's."], "run_times": {"this_calculation": ["BoltzTraP2, band interpolation and Boltzmann transport (20 atoms, 14 bands, 270 irreducible k-points): 5 s on 4 vCPUs (AMD EPYC)."]}}], "notes_on_the_results": {"notes": ["The gap of these bands, 1.44 eV, is well under HSE06's, 4.12, but HSE06 can overstate the gaps of such compounds, so either may be the nearer.", "The magnetic cell is twice as large as the crystal's primitive cell. That folds the bands, so the next band can be the same one, brought from another wavevector.", "The remaining notes are on the crystal's structure and ground state.", "The crystal lies 70 meV per atom above another structure of this formula, one from our own calculations in space group C2/c.", "Without a U, the gap in r²SCAN of a compound with moments on an open d shell can be several times too narrow."], "on_the_method": {"known_error": "We have no test on magnets or on bands as narrow as its electrons' and holes', whose masses depend strongly on the functional, and whose real carriers often hop as small polarons."}}, "run_times": {"this_property": ["Our DFT code, r²SCAN single point with band energies, 6 runs (20 atoms, 128 k-points, spin-polarised): from 17 s (bands at 2 k-points) to 2.0 min (bands at 320 k-points) on 16 vCPUs (AMD EPYC), summing to 6.4 min.", "BoltzTraP2, band interpolation and Boltzmann transport (20 atoms, 14 bands, 270 irreducible k-points): 5 s on 4 vCPUs (AMD EPYC).", "Together these used 1.7 vCPU-hours."]}}